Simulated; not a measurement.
{"formula": "As2Se3", "space_group": "C2/m", "property": "a dopant's or impurity's charge states, levels and formation energy", "of": {"defect": "Rh on As's site", "site": ["As", "4i", 0.2954, 0, 0.8623]}, "series": ["Guests on As's site in As2Se3 (C2/m)", "Rh on As's site in different crystals"], "results": {"r²SCAN+rVV10": {"method": {"name": "r²SCAN+rVV10 supercell at one k-point, searched from several starting structures in PBEsol, corrected for its size, and set against HSE06's band edges, with the energies of the states that are stable or nearly so from a larger supercell of 100 atoms at four k-points", "program": "VASP 6.6.1 for the supercells and the alignment of the band edges, and our DFT code for the host's permittivities, gap in HSE06 and competing phases, with our own scripts for the search, the relaxations and the size correction", "known_error": "As it's run here, against 33 measured levels of 4d and 5d metals on a site (21 in Si or Ge), this method was 0.18 eV off on average, or 14% of the gap (35% at worst), and mostly too high, where guessing mid-gap is 26% off. Any that it didn't find in the gap (5) count as at its edge. That passed our mark. For impurities of all sorts it missed our pass mark in Ge, since it lacked over a fifth of the levels and it often mistook the change from one guest to another: 29 levels were 24% of the gap off on average, and mostly too high. The tests of the method as it's run here weren't blind: the calculation, and our rules for which values count, were refined after results on those cases had been seen, though nothing was fitted to them. Formation energies were checked only for 8 interstitial 3d metals in Si, and were 0.43 eV (16%) from measured ones on average, and mostly too low.", "formation_energies": "They are VASP's, all lowered by 0.01 eV, which is our DFT code's difference from it on single points at a charge of 0, each with its own elements. That is because VASP's PAW files here are lighter."}, "values": {"host_band_gap_in_HSE06_eV": 1.06, "stable_charges": [0], "further_charges_may_be_stable": true, "transition_levels": [], "formation_energy_with_fermi_level_at_valence_band_top_eV": {"0": 0.44}, "formation_energy_with_fermi_level_in_mid_gap_eV": 0.44, "growth_for_these_energies": {"favours_the_defect": "most", "chemical_potentials_from_elements_at_0_K_eV": {"Rh": -1.78, "As": -0.25}, "in_equilibrium_with": ["solid Rh₃AsSe₇ (structure from our own calculations)", "solid RhAsSe from Alexandria"]}}, "bader_charges": {"method": "Bader's partition of r²SCAN+rVV10's density in our DFT code, on VASP's structures and spins, in units of e. They are usually much smaller than formal charges.", "by_the_cell's_charge": {"0": {"guest": 0.37, "atom_that_it_replaces": 0.66, "nearest_neighbours": [{"element": "Se", "count": 6, "mean_charge": -0.34, "in_the_perfect_crystal": -0.4}]}, "−2": {"guest": 0.34, "atom_that_it_replaces": 0.66, "nearest_neighbours": [{"element": "Se", "count": 6, "mean_charge": -0.38, "in_the_perfect_crystal": -0.4}]}}}, "second_code": {"method": "Our DFT code repeated the stable states in r²SCAN+rVV10 as single points on VASP's structures and spins, with its own PAW files and its own energies of the elements. It then searched each for a lower electronic state, with the spin free and the atoms held. The structures, the band edges, any change in a larger supercell and any hydrogen-like estimate are taken from the first calculation, so those aren't checked.", "formation_energy_from_the_elements_in_mid_gap": {"difference_as_percent": -0.6}, "search_by_charge": {"0": "It found no state more than 0.05 eV lower.", "−2": "It found no state more than 0.05 eV lower."}}}, "HSE06": {"method": {"name": "HSE06 supercell at one k-point, with the atoms relaxed from where r²SCAN+rVV10 left them after a search in PBEsol, and corrected for its size, with r²SCAN+rVV10's changes of energy in a larger supercell of 100 atoms at four k-points", "program": "Our DFT code, after the semilocal runs in VASP 6.6.1, with our own scripts for the search, the relaxations and the size correction", "known_error": "As it's run here, against 33 measured levels of 4d and 5d metals on a site (21 in Si or Ge), this method was 0.12 eV off on average, or 10% of the gap (32% at worst), and mostly too high, where guessing mid-gap is 26% off. Any that it didn't find in the gap (6) count as at its edge. That passed our mark. For impurities of all sorts it missed our pass mark in Ge, since it lacked over a fifth of the levels and it often mistook the change from one guest to another: 30 levels were 24% of the gap off on average, and mostly too high. The tests of the method as it's run here weren't blind: the calculation, and our rules for which values count, were refined after results on those cases had been seen, though nothing was fitted to them."}, "values": {"host_band_gap_eV": 1.02, "stable_charges": null, "transition_levels": [{"charges": "0/-2", "above_valence_band_eV": null, "below_conduction_band_eV": null}]}}, "DD-RSH-CAM": {"method": {"name": "DD-RSH-CAM supercell at one k-point, with the atoms relaxed from where r²SCAN+rVV10 left them after a search in PBEsol, and also from where the other hybrid did, and corrected for its size, with r²SCAN+rVV10's changes of energy in a larger supercell of 100 atoms at four k-points", "program": "Our DFT code, after the semilocal runs in VASP 6.6.1, with our own scripts for the search, the relaxations and the size correction", "known_error": "As it's run here, against 31 measured levels of 4d and 5d metals on a site (21 in Si or Ge), this method was 0.17 eV off on average, or 13% of the gap (32% at worst), and mostly too high, where guessing mid-gap is 25% off. Any that it didn't find in the gap (6) count as at its edge. That passed our mark. It gave no value for 2 more. For impurities of all sorts it missed our pass mark in Ge, since it lacked over a fifth of the levels and it often mistook the change from one guest to another: 30 levels were 23% of the gap off on average, and mostly too high. The tests of the method as it's run here weren't blind: the calculation, and our rules for which values count, were refined after results on those cases had been seen, though nothing was fitted to them."}, "values": {"host_band_gap_eV": 0.94, "stable_charges": null, "transition_levels": [{"charges": "0/-2", "above_valence_band_eV": null, "below_conduction_band_eV": null}]}}}, "formation_energy_from_the_elements_in_mid_gap": {"about": "The guest comes from its element at 0 K, and any atom that it replaces returns to its own, so no compound limits their chemical potentials. The Fermi level is in the middle of HSE06's gap, and each method has its own lowest charge there. The elements have r²SCAN's structures and magnetic orders in each method, but for weak moments and moves worth under 0.05 eV, and any change that r²SCAN found in a larger supercell is added in each. Unless it's noted otherwise, the r²SCAN and rev-vdW-DF2 values are VASP's, shifted by our DFT code's difference from it on single points in r²SCAN. The HSE06 value comes from the same code and supercells as its levels, with no dispersion forces. The rev-vdW-DF2 value comes from single points in VASP on r²SCAN's structures and spins, at each charge within 0.5 eV of the lowest in r²SCAN. HSE06's and rev-vdW-DF2's formation energies haven't been checked against measurements.", "r²SCAN+rVV10": {"program": "VASP, shifted towards our DFT code", "charge": 0}, "HSE06": {"no_value": "It isn't settled in this method."}, "rev-vdW-DF2": {"program": "VASP, shifted towards our DFT code", "charge": 0, "energy_eV": -0.7}}, "explaining_quantities": {"about": "These are for the first supercell, and the charges that came out stable, except those whose energy is only an estimate. Each functional relaxes from the last one's structure, and stops once it's predicted to gain under 8 meV more (16 in r²SCAN, after its first step), so distances may be a few hundredths of an Å off its own minimum, or still the last one's. One k-point can split bonds that should be equal, by as much as 6% for a soft centre in a narrow gap, and so a splitting of that size doesn't show a real distortion. A guest's move off its site may be false too. Orbitals are Kohn–Sham ones at the supercell's one k-point, which misses the band edges, and count from that functional's own valence-band top with no correction for the cell's charge, so they aren't transition levels. The nearest atoms needn't all be bonded.", "host_band_edges_on_r²SCAN+rVV10's_structure_with_the_mean_potentials_aligned": {"r²SCAN+rVV10": {"valence_band_top_eV": 0.0, "conduction_band_bottom_eV": 0.74}, "HSE06": {"valence_band_top_eV": -0.15, "conduction_band_bottom_eV": 0.91}}, "host_static_permittivity_in_r²SCAN_principal_values": [13.2, 77.5, 100.7], "r²SCAN+rVV10": {"moments_and_shares": "within VASP's atomic spheres", "nearest_atoms_of_the_replaced_atom_Å": {"Se": [2.53, 2.61, 2.61, 2.76, 2.76, 2.83]}, "by_charge": {"0": {"nearest_atoms_Å": {"Se": [2.48, 2.49, 2.5, 2.5, 2.53, 2.53]}, "guest_off_its_site_Å": 0.19, "largest_move_of_a_host_atom_Å": 0.26, "the_cell's_moment_μB": 0, "highest_filled_orbital": {"eV": -0.07, "percent_on_the_guest": 6}, "lowest_empty_orbital": {"eV": 1.0, "percent_on_the_guest": 2}}, "-2": {"is_settled": false, "nearest_atoms_Å": {"Se": [2.48, 2.49, 2.49, 2.51, 2.51, 2.54]}, "guest_off_its_site_Å": 0.22, "largest_move_of_a_host_atom_Å": 0.51, "the_cell's_moment_μB": 0, "highest_filled_orbital": {"eV": 0.2, "percent_on_the_guest": 8}, "lowest_empty_orbital": {"eV": 1.0, "percent_on_the_guest": 5}}}}, "HSE06": {"moments_and_shares": "Hirshfeld's and Voronoi's, in our DFT code", "nearest_atoms_of_the_replaced_atom_Å": {"Se": [2.51, 2.6, 2.6, 2.76, 2.76, 2.83]}, "by_charge": {"0": {"is_settled": false, "nearest_atoms_Å": {"Se": [2.46, 2.49, 2.51, 2.51, 2.51, 2.51]}, "guest_off_its_site_Å": 0.19, "largest_move_of_a_host_atom_Å": 0.26, "the_cell's_moment_μB": 0, "highest_filled_orbital": {"eV": -0.12, "percent_on_the_guest": 2}, "lowest_empty_orbital": {"eV": 1.36, "percent_on_the_guest": 1}}, "-2": {"is_settled": false, "nearest_atoms_Å": {"Se": [2.47, 2.48, 2.48, 2.49, 2.51, 2.53]}, "guest_off_its_site_Å": 0.25, "largest_move_of_a_host_atom_Å": 0.57, "the_cell's_moment_μB": 0, "highest_filled_orbital": {"eV": 0.11, "percent_on_the_guest": 3}, "lowest_empty_orbital": {"eV": 1.36, "percent_on_the_guest": 2}}}}, "DD-RSH-CAM": {"moments_and_shares": "Hirshfeld's and Voronoi's, in our DFT code", "nearest_atoms_of_the_replaced_atom_Å": {"Se": [2.52, 2.6, 2.6, 2.76, 2.76, 2.82]}, "by_charge": {"0": {"is_settled": false, "nearest_atoms_Å": {"Se": [2.47, 2.5, 2.51, 2.51, 2.52, 2.52]}, "guest_off_its_site_Å": 0.18, "largest_move_of_a_host_atom_Å": 0.25, "the_cell's_moment_μB": 0, "highest_filled_orbital": {"eV": -0.12, "percent_on_the_guest": 2}, "lowest_empty_orbital": {"eV": 1.27, "percent_on_the_guest": 0}}, "-2": {"is_settled": false, "nearest_atoms_Å": {"Se": [2.48, 2.48, 2.48, 2.49, 2.52, 2.54]}, "guest_off_its_site_Å": 0.23, "largest_move_of_a_host_atom_Å": 0.55, "the_cell's_moment_μB": 0, "highest_filled_orbital": {"eV": 0.12, "percent_on_the_guest": 2}, "lowest_empty_orbital": {"eV": 1.27, "percent_on_the_guest": 2}}}}}, "structure": {"host": {"relaxed_in": "r²SCAN+rVV10", "relaxed_by": "our DFT code", "cell": {"a": 13.681, "b": 3.733, "c": 9.505, "beta": 94.74}, "sites": [["As", "4i", 0.1153, 0, 0.4327], ["As", "4i", 0.2954, 0, 0.8623], ["Se", "4i", 0.131, 0, 0.966], ["Se", "4i", 0.2728, 0, 0.3345], ["Se", "4i", 0.4666, 0, 0.7111]], "starting_structure": "a measured one from the Crystallography Open Database"}, "defect_in_r²SCAN+rVV10": {"supercell_vectors_Å": [[-0.808, 0.0, 9.471], [6.841, -9.333, 0.016], [6.841, 9.333, 0.016]], "the_16_nearest_atoms_from_the_guest_by_charge_Å": {"0": [["Se", 2.18, 0.0, -1.18], ["Se", -2.18, 0.0, 1.2], ["Se", -0.71, 1.78, -1.61], ["Se", -0.71, -1.78, -1.61], ["Se", 0.8, -1.73, 1.66], ["Se", 0.8, 1.73, 1.66], ["As", 1.47, -1.93, -2.68], ["As", 1.47, 1.93, -2.69], ["As", -1.45, -1.84, 2.79], ["As", -1.44, 1.84, 2.8], ["As", 0.02, 3.73, 0.19], ["As", 0.02, -3.74, 0.19], ["As", -2.19, 0.0, -3.93], ["Se", -2.32, 3.71, 1.17], ["Se", -2.32, -3.71, 1.17], ["Se", 2.45, 3.73, -1.26]], "-2, not settled": [["Se", 2.17, -0.03, -1.2], ["Se", -0.96, -1.8, -1.42], ["Se", -2.19, 0.0, 1.2], ["Se", -0.72, 1.73, -1.66], ["Se", 0.81, -1.76, 1.6], ["Se", 0.81, 1.76, 1.64], ["As", -0.13, -3.59, 0.04], ["As", -1.46, 1.85, 2.72], ["As", -1.42, -1.84, 2.81], ["As", 1.45, 1.98, -2.73], ["As", -0.08, 3.75, 0.23], ["As", 1.8, -1.92, -2.78], ["As", -2.0, -0.02, -3.86], ["Se", -2.37, 3.6, 1.16], ["Se", -2.38, -3.73, 1.25], ["Se", 2.41, -3.77, -1.24]]}}}, "notes": {"on all the methods": ["Charges from +4 to −2 were calculated, in a supercell of 50 atoms whose images lie 9.5 Å apart. There, at one mean-value k-point, away from Γ, VASP relaxed 118 defect structures with PBEsol, and then, with r²SCAN+rVV10, the best at each charge that the defect held. A relaxation stops, often at its first step in the second functional, once it is predicted to gain under 4 meV more in the first or 8 meV in the second (16 after its first step), and that gain is counted. One that runs out of steps may have up to 50 meV left. The size correction (after Kumagai and Oba) uses a static permittivity of 13 to 101 by axis. Of the structures in PBEsol, 28 began from random distortions on the reported site, at charges of +3, 0 and −2, and eleven of these came to no usable end. Where PBEsol left other forms near the best there, the lowest few were relaxed in r²SCAN+rVV10 too. That stage found no clearly lower state that is counted. Since the first supercell's size can decide between close structures, one more of them, at a charge of −2, was relaxed in r²SCAN+rVV10 in a larger one too. No clearly lower state came of that. Each of two sites of As had its own search through the charges. The numbers here are for the site As2, on which the defect costs least in r²SCAN+rVV10, to within 0.1 eV, in mid-gap.", "The levels on the other site are only for information, and are from r²SCAN+rVV10's energies in the first supercell, counted from HSE06's valence-band top. On As1 it costs 0.60 eV more in mid-gap, and has (0/−2) at 0.30 eV.", "An electron that might trap itself beside it wasn't sought.", "Only the nearest neighbours are listed, so longer bonds may be left out.", "An element's sites are numbered in the order in which the structure lists them.", "Every value leaves out spin–orbit coupling, which in r²SCAN+rVV10 hardly changes the host's gap.", "The host was relaxed with its symmetry kept. On a coarser k-mesh that both codes took, VASP's gap with the supercell's PAW files differs from our DFT code's in HSE06 by −0.013 eV (−1.2%), and in DD-RSH-CAM by +0.009 eV (+0.9%).", "DD-RSH-CAM's share of exact exchange comes from the electronic permittivity in r²SCAN, and wasn't made self-consistent. Fitted to the screening in the random-phase approximation on r²SCAN's bands, its inverse range is 1.22 Å⁻¹.", "The search can still miss a lower structure. In 91 settled defects of a random sample, twelve further random starting structures at each charge that they held lowered the least energy at some Fermi level by over 0.1 eV in 11, in r²SCAN's first supercell. The median of those falls was 0.4 eV (17% of the gap), and the largest 1.9 eV. Counting unstable charges too, 27 of 424 states fell by over 0.1 eV. This record's values include no such further random structures.", "To scale any error here, 0.1 eV is 9.4% of this crystal's gap in HSE06. The tests and other runs of ours that the methods' notes cite mostly used earlier builds of the programs."], "on r²SCAN+rVV10": ["Aligned by the mean electrostatic potential, HSE06's valence-band top lies 0.15 eV below r²SCAN+rVV10's, and its conduction-band bottom 0.17 eV above r²SCAN+rVV10's, whose gap is 0.74 eV with the supercell's settings. Unless it is said below, a deep level stays put while those edges move, so its depth changes by that edge's shift.", "With r²SCAN+rVV10, VASP also relaxed the states that are stable or nearly so in a larger supercell, of 100 atoms whose images lie 13.7 Å apart, and corrected them likewise. That changed their energies by +0.18 eV at 0 and +0.24 eV at −2. In that cell they and the perfect crystal were last relaxed with four k-points in place of one, which by itself changed their energies by up to 0.07 eV. The results include those changes, while the structures are the first cell's. Any other charge takes the change of the nearest one that was repeated. Counting from the valence-band top, the first cell alone gave (0/−2) unsettled at 0.89 eV. A still larger cell might move the formation energy by up to as much again, either way.", "No positive state was found to be stable in the gap (though the crossing (+3/0) lies only 0.14 eV inside the valence band).", "At a charge of 0, it has 6 Se at 2.48 to 2.53 Å, where As had 6 Se at 2.53 to 2.85 Å. At a charge of −2, it has 6 Se at 2.48 to 2.54 Å, where As had 6 Se at 2.53 to 2.85 Å.", "At a charge of +4 it or the atoms near it can rearrange, but the best such structure that was found misses being stable by 0.65 eV where it comes nearest: it has 6 Se at 2.47 to 2.53 Å, where As had 6 Se at 2.53 to 2.85 Å, and lies 0.4 Å off the site, and 2 Se atoms have moved 0.7 Å towards the defect's site, and two Se have formed a bond of 2.36 Å.", "Where Rh has a partly filled d or f shell, its levels are less sure, since r²SCAN misplaces such a shell.", "These further numbers aren't settled. With a calculated band mass of 0.57 free-electron masses, a hydrogen-like model would bind the hole at a charge of −1 by roughly 0.014 eV.", "At a charge of −2, but for the move of the conduction-band bottom to HSE06's, electrons are bound hardly more deeply than in the perfect crystal, if at all, and may lie on the host. So that charge isn't counted. Whether a charge more negative than 0 is stable isn't known, since that turns on an energy that this method can't give.", "These numbers aren't settled, and are only for information. With the Fermi level at the valence-band top, the formation energy came out at 2.28 eV at a charge of −2. Counted from the valence-band top, the runs put the level (0/−2) at 0.92 eV.", "At a charge of +3, where it isn't stable, the last carriers may be the band's own, which only so small a cell holds near the defect.", "The chemical potentials rest on energies at 0 K in r²SCAN+rVV10, by our DFT code, of the elements, the host and any competing phases, each relaxed within its symmetry and searched for lower magnetic states in small cells. Those phases were picked from lists of known and predicted crystals by earlier calculations and learned potentials' estimates, so one may have been missed. Unmeasured cells that seem to be only the host with a little of the guest weren't counted.", "The potentials depend on a compound of which our lists have no measured structure. If it isn't really so stable, the defect would usually cost less."], "on HSE06": ["Our DFT code then relaxed the perfect cell and four of the defect's structures in HSE06, on the same lattice but without dispersion forces. The perfect cell's atoms moved by up to 0.03 Å, which gained 0.09 eV, and the defect's structures were given the same moves beforehand. The valence-band top and the gap of 1.02 eV are HSE06's by our DFT code for the crystal's own cell, whose atoms were relaxed likewise, but on a k-mesh and with its symmetry kept. That narrowed the gap by 0.04 eV.", "The study in r²SCAN has these doubts. At a charge of −2, but for the move of the conduction-band bottom to HSE06's, electrons are bound hardly more deeply than in the perfect crystal, if at all, and may lie on the host. So that charge isn't counted. Whether a charge more negative than 0 is stable isn't known, since that turns on an energy that this method can't give. The hybrid started only from its structures, so a level beside a charge of −2 isn't settled here either.", "At each structure's end our DFT code searched for a lower electronic state, with the net spin free. The atoms were held in that search, so it can miss a state that is lower only once they have moved. For the states that count it found none more than 0.03 eV lower.", "With r²SCAN+rVV10, VASP also relaxed the states that are stable or nearly so in a larger supercell, of 100 atoms whose images lie 13.7 Å apart, and corrected them likewise. That changed their energies by +0.18 eV at 0 and +0.24 eV at −2. In that cell they and the perfect crystal were last relaxed with four k-points in place of one, which by itself changed their energies by up to 0.07 eV. HSE06 wasn't run in that cell, and its energies at those charges are given the same changes. Any other charge takes the change of the nearest one that was repeated.", "As the Fermi level rises through the gap, the defect's charge seems to go from 0 to −2. (0/−2) isn't settled: at a charge of −1, its hole might trap itself in so polar a crystal, and no distortion that would trap it was calculated. Whatever that state's energy, the charges 0 and −2 cross 0.93 eV above the valence-band top and 0.09 eV below the conduction-band bottom. The charge of 0 may not be stable at all, since the state at a charge of −1 may lie lower. No positive state was found to be stable in the gap (though the crossing (+3/0) lies only 0.03 eV inside the valence band).", "Counting from the valence-band top, the study from r²SCAN+rVV10's energies, in HSE06's gap of 1.06 eV on r²SCAN's structure, has (0/−2) unsettled at 0.92 eV. Not all of that study's levels are settled.", "At a charge of 0, it has 6 Se at 2.46 to 2.51 Å, where As had 6 Se at 2.51 to 2.85 Å. At a charge of −2, it has 6 Se at 2.47 to 2.53 Å, where As had 6 Se at 2.51 to 2.85 Å, and lies 0.3 Å off the site.", "At a charge of +4 it can rearrange, but the best such structure that was found misses being stable by 0.25 eV where it comes nearest: it has 6 Se at 2.44 to 2.55 Å, where As had 6 Se at 2.51 to 2.85 Å, and lies 0.4 Å off the site, and 2 Se atoms have moved 0.7 to 0.8 Å towards the defect's site, and two Se have formed a bond of 2.29 Å.", "The defect's own relaxation in HSE06 gained 0.12 eV at +4, 0.12 eV at +3, 0.03 eV at 0 and 0.06 eV at −2.", "Where Rh has a partly filled d or f shell, its levels are less sure, since its starting structures and spins come from semilocal functionals, and a hybrid too can misplace such a shell."], "on DD-RSH-CAM": ["Our DFT code then relaxed the perfect cell and five of the defect's structures in DD-RSH-CAM, on the same lattice but without dispersion forces. The perfect cell's atoms moved by up to 0.02 Å, which gained 0.05 eV, and the defect's structures were given the same moves beforehand. The valence-band top and the gap of 0.94 eV are DD-RSH-CAM's by our DFT code for the crystal's own cell, whose atoms were relaxed likewise, but on a k-mesh and with its symmetry kept. That narrowed the gap by 0.02 eV. DD-RSH-CAM's share of exact exchange falls from 100% at short range to 6% at long range, which is the inverse of the crystal's electronic permittivity, and is half way between at 0.4 Å.", "The study in r²SCAN has these doubts. At a charge of −2, but for the move of the conduction-band bottom to HSE06's, electrons are bound hardly more deeply than in the perfect crystal, if at all, and may lie on the host. So that charge isn't counted. Whether a charge more negative than 0 is stable isn't known, since that turns on an energy that this method can't give. The hybrid started only from its structures and what those became in the other hybrid, so a level beside a charge of −2 isn't settled here either.", "At each structure's end our DFT code searched for a lower electronic state, with the net spin free. The atoms were held in that search, so it can miss a state that is lower only once they have moved. For the states that count it found none more than 0.03 eV lower.", "At a charge of +3 the defect was also relaxed from the structure and spin that it has in HSE06, which gave the state that counts, whose gain on relaxing is from there.", "With r²SCAN+rVV10, VASP also relaxed the states that are stable or nearly so in a larger supercell, of 100 atoms whose images lie 13.7 Å apart, and corrected them likewise. That changed their energies by +0.18 eV at 0 and +0.24 eV at −2. In that cell they and the perfect crystal were last relaxed with four k-points in place of one, which by itself changed their energies by up to 0.07 eV. DD-RSH-CAM wasn't run in that cell, and its energies at those charges are given the same changes. Any other charge takes the change of the nearest one that was repeated.", "As the Fermi level rises through the gap, the defect's charge seems to go from 0 to −2. (0/−2) isn't settled: at a charge of −1, its hole might trap itself in so polar a crystal, and no distortion that would trap it was calculated. Whatever that state's energy, the charges 0 and −2 cross 0.89 eV above the valence-band top and 0.04 eV below the conduction-band bottom. The charge of 0 may not be stable at all, since the state at a charge of −1 may lie lower. No positive state was found to be stable in the gap (though the crossing (+3/0) lies only 0.10 eV inside the valence band).", "Counting from the valence-band top, the study from r²SCAN+rVV10's energies, in HSE06's gap of 1.1 eV, has (0/−2) unsettled at 0.92 eV. Not all of that study's levels are settled.", "At a charge of 0, it has 6 Se at 2.47 to 2.52 Å, where As had 6 Se at 2.52 to 2.84 Å. At a charge of −2, it has 6 Se at 2.48 to 2.54 Å, where As had 6 Se at 2.52 to 2.84 Å.", "At a charge of +4 it can rearrange, but the best such structure that was found misses being stable by 0.48 eV where it comes nearest: it has 6 Se at 2.45 to 2.56 Å, where As had 6 Se at 2.52 to 2.84 Å, and lies 0.4 Å off the site, and 2 Se atoms have moved 0.7 Å towards the defect's site, and two Se have formed a bond of 2.32 Å.", "The defect's own relaxation in DD-RSH-CAM gained 0.07 eV at +4, 0.01 eV at +3, 0.03 eV at 0 and 0.03 eV at −2.", "Where Rh has a partly filled d or f shell, its levels are less sure, since its starting structures and spins come from semilocal functionals, and a hybrid too can misplace such a shell."]}, "run_times": ["HSE06 single point, with a search for lower states, in our DFT code (50 atoms): 225 s on 8 vCPUs (AMD EPYC).", "HSE06 relaxation, with a search for lower states, in our DFT code, 6 runs (50 atoms): 199 to 1,581 s each on 8 vCPUs (AMD EPYC, Intel Xeon).", "HSE06 band edges of the host in our DFT code, 2 runs (10 atoms): 55 to 75 s each on 16 vCPUs (Intel Xeon).", "HSE06 relaxation of the host's own cell in our DFT code (10 atoms): 69 s on 8 vCPUs (AMD EPYC).", "DD-RSH-CAM single point, with a search for lower states, in our DFT code (50 atoms): 392 s on 8 vCPUs (Intel Xeon).", "DD-RSH-CAM relaxation, with a search for lower states, in our DFT code, 6 runs (50 atoms): 238 to 2,151 s each on 8 vCPUs (AMD EPYC, Intel Xeon).", "DD-RSH-CAM band edges of the host in our DFT code, 2 runs (10 atoms): 70 to 75 s each on 16 vCPUs (AMD EPYC, Intel Xeon).", "DD-RSH-CAM relaxation of the host's own cell in our DFT code (10 atoms): 66 s on 8 vCPUs (AMD EPYC).", "HSE06 single point of a reference in our DFT code, 2 runs (1 to 2 atoms): 16 to 110 s each on 8 vCPUs (AMD EPYC, Intel Xeon).", "r²SCAN+rVV10 single point, with a search for lower states, in our DFT code, 3 runs (50 atoms): 43 to 79 s each on 8 vCPUs (AMD EPYC).", "r²SCAN+rVV10 single point of a reference in our DFT code, 2 runs (1 to 2 atoms): 3 to 7 s each on 8 vCPUs (AMD EPYC, Intel Xeon)."]}